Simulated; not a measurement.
{"formula": "Ti8Ge2Sb", "space_group": "C2/m", "property": "magnetic moments under pressure", "method": {"name": "r²SCAN, from cells of slightly less and more volume with the shape and atoms relaxed, at 0 K", "program": "dft", "known_error": "In our tests of r²SCAN on three strongly magnetic metals, the net moment's fall with pressure was within 12% of the measured one in two of them, but three times too small in YFe₂, and in 29 crystals whose d ln m/d ln V was 1 or more, another meta-GGA found no magnetic order in half, and typically differed by a factor of two in the rest."}, "notes": ["The values leave out spin–orbit coupling.", "The remaining notes are on the crystal's structure and ground state.", "r²SCAN can give a metal moments that are too large, or that the real one lacks, and can choose the wrong order."], "values": {"log_moment_slope_with_log_volume": 2.87, "hydrostatic_bulk_modulus_GPa": 119}, "structure": {"cell": {"a": 13.959, "b": 4.365, "c": 6.948, "beta": 118.75}, "sites": [["Ti", "4i", 0.0931, 0, 0.454], ["Ti", "4i", 0.1802, 0, 0.9053], ["Ti", "4i", 0.3365, 0, 0.7633], ["Ti", "4i", 0.4681, 0, 0.256], ["Ge", "4i", 0.3012, 0, 0.3439], ["Sb", "2a", 0, 0, 0]], "relaxed_in": "r²SCAN", "starting_structure": "a calculated one from the Alexandria database"}, "ground_state": {"method": "r²SCAN", "program": "dft", "energy_above_hull_meV_per_atom": 76, "magnetic_order": "antiferromagnetic"}, "notes_on_the_results": {"notes": ["With 2% less and more volume (steps of 0.02 in ln V), and the shape and atoms relaxed, in the same magnetic order, the pressure changes by +2.50 and −2.28 GPa, which is a bulk modulus of 119 GPa. Each 1% of volume changes a by 0.45%, b by 0.27% and c by 0.34%, and the angles too.", "The integral of the spin density's size, which is 0.57 μB per atom, changes by −5.50% when squeezed and by +5.98% when stretched, so d ln m/d ln V is 2.87."]}, "run_times": {"this_property": ["r²SCAN relaxation in a fixed cell, 9 runs (22 atoms, 240 k-points, spin-polarised): from 1.9 min (2 steps) to 3.9 min (5 steps) on 16 vCPUs (Intel Xeon), summing to 26 min."]}}